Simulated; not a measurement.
{"property": "binding of a point defect to a dislocation", "host": "Si", "host_structure": "diamond-cubic", "dislocation": "90° Shockley partial", "burgers_vector": "1/6⟨112⟩, 2.22 Å long", "line": "⟨110⟩", "glide_plane": "{111}", "form": "glide set, with the single-period reconstruction, which in r²SCAN lies 0.06 eV/Å above the lowest form found", "defect": "C in place of Si", "series": ["Substitutes for Si, and its vacancy, at the 90° Shockley partial (single period) in Si, by defect", "C in place of Si at the dislocations of Si, by dislocation", "Substitutional C at the 90° Shockley partial (single period) in diamond-cubic elements, by host"], "definition": "The defect's energy in the perfect crystal less that at its best place found at the core, each over the same cell without it, so that a positive value means attraction. The defect is defined by the atoms added and removed, and may take any shape. The main value has the Fermi level at the middle of each method's own gap, and on each side the charge that HSE06 makes stable there, among those found. The cores' own bands keep their filling.", "cell": "A periodic cell of 576 atoms, 15.4 Å long along the line, has two straight dislocations of opposite sign, joined by a ribbon of intrinsic stacking fault. Each lies 19 Å from the nearest other, and the cell was strained to cancel its mean stress, except along the line. One dislocation takes the defect.", "method": "Plane-wave PAW DFT in our DFT code, at 0 K, with no vibrations or spin–orbit coupling. Every run has a cutoff of 330 eV (the middle of its fade, and below the program's default for many elements) and Gaussian smearing of 0.01 eV. r²SCAN relaxed the structures, at its own lattice. The values in HSE06 and a dielectric-dependent r²SCAN hybrid (8.5% exact exchange, which is 1/ε∞ in r²SCAN) are single points on those. Each supercell's energy follows our DFT code's search for lower electronic states, magnetic ones included. The reference is a perfect supercell of 576 atoms with the same length along the line. Forces are under 0.02 eV/Å, at the k-point (¼, ¼, ¼). Charged cells have Kumagai and Oba's correction, with r²SCAN's static permittivity (a mean of 11.7), and the two cells are aligned by the potential at the atoms farthest from the cores. A charge counts only where our own test finds its carriers bound to the defect, and not spread through the cell or along a core. A carrier that only a hybrid's own relaxation would trap is missed.", "search": "At the core the learned potential PET-MAD made 64 relaxations, from unlike sites and from random leaps. At each charge of the main search another learned potential relaxed 44 starts. DFT relaxed 15 structures: the lowest of those and some sites picked for their strain or bonding, and at other charges its own lowest and some with a bond opened. The perfect crystal was searched likewise, with 3 in DFT.", "known_errors": "This kind of calculation missed its small check against measurements. In Si, r²SCAN binds neutral O 44% and neutral B 90% more strongly than measured, and neutral Au 53% more weakly, though measurements average over sites. A weaker check of sites, mostly against images of nitride alloys, passed with 9 of 10: in eight cases in GaN, AlN and diamond (four from one experiment) r²SCAN puts the solute on the observed side of the core, as its size alone would, and in GaN it picks the dislocation that gathers more Al, but not the one that gathers more Mg. Binding energies in other hosts, and the charge levels, are unchecked. In 15 repeats, a cell with 1.8 times the atoms changed r²SCAN's binding by 0.025 eV (3%) on average, and by up to 0.08 eV (20%) for a charged dopant in GaAs. In 5, a longer line changed it by 0.016 eV (1%) on average. In 29 random cases, two searches from different seeds, one twice as wide and neither with exchanges of atoms, gave main values within 0.05 eV in 25. For a vacancy and an interstitial in SiC they differed by 0.6 and 0.7 eV (19 and 66%). In 6 cases the energy at some charge differed by over 0.1 eV, so the other charges and the levels are less sure. On 67 bindings in 14 semiconductors, r²SCAN in VASP differed by 0.024 eV (2%) on average, and at most by 0.18 eV (43%), for Cu in InP. That leaves out five in which VASP ended in another spin state, and those in which it gave no value. In 58 tests of r²SCAN, PBEsol and RPBE on small cells, these settings gave forces within 0.5% of those at 600 eV with the default cores.", "charge": {"at_the_core": 0, "in_the_perfect_crystal": 0}, "binding_energy_eV": {"r²SCAN": 0.94, "HSE06": 0.97, "dielectric-dependent r²SCAN hybrid": 0.97}, "agreement": "All find attraction. They span 0.03 eV, or 3% of their mean size.", "by_charge": {"+2": {"r²SCAN at the core": "leaves holes in a band", "r²SCAN in the perfect crystal": "leaves holes in a band"}, "0": {"r²SCAN at the core": "4 Si at 1.95–2.01 Å, 0.0 μB", "r²SCAN in the perfect crystal": "4 Si at 2.01–2.02 Å, 0.0 μB", "binding_eV": {"r²SCAN": 0.94, "HSE06": 0.97}}, "−1": {"r²SCAN at the core": "4 Si at 1.94–2.09 Å, 1.0 μB, but not stable while the clean core is neutral, so the core itself may hold these carriers", "r²SCAN in the perfect crystal": "not calculated"}, "−2": {"r²SCAN at the core": "4 Si at 1.94–2.05 Å, 0.0 μB, but not stable while the clean core is neutral, so the core itself may hold these carriers", "r²SCAN in the perfect crystal": "leaves electrons in a band"}}, "charge_levels": {"about": "Transitions between the charges that count, in eV above the perfect crystal's valence edge, so with no shallow, hydrogen-like ones. HSE06 has only the charges that r²SCAN makes stable in or near its gap, at the core or in the crystal. The core's are given only within the window in which the clean core stays neutral, as judged by the clean array's bands and by opening a bond to trap two carriers.", "r²SCAN": {"crystal's_gap": 0.77, "in_the_perfect_crystal": "none found", "window": [0.08, 0.59], "at_the_core": "none found", "binding_eV_with_the_Fermi_level_at_the_window's_ends": [0.94, 0.94]}, "HSE06": {"crystal's_gap": 1.15, "in_the_perfect_crystal": "none found", "window": [0.1, 0.98], "at_the_core": "none found", "binding_eV_with_the_Fermi_level_at_the_window's_ends": [0.97, 0.97]}}, "by_place": {"about": "r²SCAN's binding at each unlike place that it relaxed, with the charge 0 there and in the perfect crystal.", "columns": ["x from the core's middle (Å)", "y", "the clean site's volume (% over the crystal's)", "nearest atoms", "binding (eV)"], "rows": [[-0.4, -3.7, -6.1, "4 Si at 1.95–2.01 Å", 0.94], [2.8, -3.6, -5.0, "4 Si at 1.95–2.01 Å", 0.61], [1.6, -2.8, -3.6, "4 Si at 1.95–2.01 Å", 0.61], [-8.3, 9.9, 0.0, "4 Si at 2.00–2.02 Å", 0.0, "between the dislocations"], [-2.1, 0.4, 1.1, "4 Si at 1.95–2.10 Å", -0.34], [0.6, 3.5, 6.3, "4 Si at 2.01–2.11 Å", -0.98]]}, "structures_in_r²SCAN": {"about": "Of the main states. Atoms are given in Å from the guest, with z along the line, and at the core y normal to {111}. The crystal's nearest neighbours are 2.36 Å apart. A Löwdin charge depends on its basis, and suits only a comparison of the two places.", "clean_core": {"period_ang": 3.85, "in_7.70_ang_of_line": {"rings_of_3_4_5_or_7_atoms": {"5": 2, "7": 6}, "atoms_without_their_four_usual_neighbours": {}}, "shortest_and_longest_bonds_ang": {"Si–Si": [2.31, 2.45]}, "least_and_greatest_bond_angle_deg": [97, 134]}, "at_the_core": {"ang_from_the_core's_middle": 3.7, "side": "the extra half-plane's (compressed)", "clean_site's_Voronoi_volume_percent_over_the_crystal's": -6.1, "clean_site's_neighbours": {"Si": 4}, "electron's_potential_energy_at_the_clean_site_over_the_far_atoms'_eV": 0.29, "nearest_atoms": "4 Si at 1.95–2.01 Å", "ang_off_its_site": 0.03, "host_atoms_that_moved_over_0.3_bonds": 0, "Lowdin_charge_e": -0.81, "moment_added_to_the_cell_muB": 0.0, "atoms": ["C 0.00 0.00 0.00", "Si 1.81 0.71 0.17", "Si -0.01 -1.95 0.02", "Si -0.88 0.71 1.60", "Si -0.85 0.70 -1.68", "Si -0.60 3.06 1.48", "Si 1.65 3.05 0.59", "Si 3.12 0.07 -1.69", "Si -2.17 -2.91 0.01", "Si 1.05 -2.96 -1.85", "Si -3.15 0.13 1.84", "Si -3.13 0.15 -1.90", "Si 1.05 -2.96 1.90", "Si 3.10 0.09 2.06", "Si -0.01 -0.01 3.73", "Si -0.01 -0.01 -3.77", "Si -0.56 3.01 -2.25"]}, "in_the_perfect_crystal": {"nearest_atoms": "4 Si at 2.01–2.02 Å", "ang_off_its_site": 0.0, "host_atoms_that_moved_over_0.3_bonds": 0, "Lowdin_charge_e": -0.77, "moment_added_to_the_cell_muB": 0.0, "relaxation_volume_from_the_cell's_pressure_ang3": -25.1, "atoms": ["C 0.00 0.00 0.00", "Si 0.00 2.01 0.00", "Si -1.90 -0.67 0.00", "Si 0.95 -0.67 1.65", "Si 0.95 -0.67 -1.65", "Si -1.08 3.05 1.88", "Si -1.08 3.05 -1.88", "Si -3.24 0.00 -1.88", "Si -3.24 0.00 1.88", "Si -2.15 -3.06 0.00", "Si 1.08 -3.06 1.87", "Si 1.08 -3.06 -1.87", "Si 2.17 3.05 0.00", "Si 3.24 0.01 1.87", "Si 3.24 0.01 -1.87", "Si 0.00 0.00 -3.76", "Si 0.00 0.00 3.76"]}}, "run_times": ["r²SCAN relaxation of the host alone in the dipole's cell, with a search for lower electronic states, in our DFT code (576 atoms): 340 s on 32 vCPUs (AMD EPYC).", "a search of a defect's sites and shapes, with the learned potential PET-MAD, 2 runs (576 atoms): 168 to 172 s each on 16 vCPUs (Intel Xeon).", "r²SCAN relaxation of the defect in the dipole's cell, with a search for lower electronic states, in our DFT code, 15 runs (576 atoms): 341 to 2,008 s each on 32 vCPUs (AMD EPYC, Intel Xeon).", "relaxations with a learned potential, and not DFT, 7 runs (576 atoms): 4 to 10 s each on one shared H100.", "r²SCAN relaxation of the host after the guest has left, in the dipole's cell, with a search for lower electronic states, in our DFT code (576 atoms): 369 s on 32 vCPUs (AMD EPYC).", "HSE06 single point of the defect in the dipole's cell, with a search for lower electronic states, in our DFT code (576 atoms): 814 s on 60 vCPUs (AMD EPYC).", "HSE06 single point of the host alone in the dipole's cell, with a search for lower electronic states, in our DFT code (576 atoms): 47 s on one H200.", "r²SCAN relaxation of carriers that the clean core traps, in the dipole's cell, with a search for lower electronic states, in our DFT code, 2 runs (576 atoms): 328 to 1,663 s each on 32 vCPUs (AMD EPYC).", "dielectric-dependent r²SCAN hybrid single point of the defect in the dipole's cell, with a search for lower electronic states, in our DFT code (576 atoms): 1,485 s on 60 vCPUs (AMD EPYC).", "dielectric-dependent r²SCAN hybrid single point of the host alone in the dipole's cell, with a search for lower electronic states, in our DFT code (576 atoms): 59 s on one H200.", "r²SCAN relaxation of the host alone in the perfect supercell, with a search for lower electronic states, in our DFT code (576 atoms): 321 s on 32 vCPUs (AMD EPYC).", "r²SCAN relaxation of the defect in the perfect supercell, with a search for lower electronic states, in our DFT code, 3 runs (576 atoms): 323 to 426 s each on 32 vCPUs (AMD EPYC).", "HSE06 single point of the defect in the perfect supercell, with a search for lower electronic states, in our DFT code (576 atoms): 44 s on one H200.", "HSE06 single point of the host alone in the perfect supercell, with a search for lower electronic states, in our DFT code (576 atoms): 47 s on one H100.", "dielectric-dependent r²SCAN hybrid single point of the defect in the perfect supercell, with a search for lower electronic states, in our DFT code (576 atoms): 59 s on one H200.", "dielectric-dependent r²SCAN hybrid single point of the host alone in the perfect supercell, with a search for lower electronic states, in our DFT code (576 atoms): 56 s on one H200."]}